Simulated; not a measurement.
{"formula": "Li2PbPaBr8", "space_group": "P-1", "property": "electric field gradients and quadrupole couplings", "method": {"name": "r²SCAN+rVV10", "program": "dft", "known_error": "In our tests on 74 crystals, none a known magnet or with a U, 83 quadrupole couplings lay typically 10% from the measured ones, but small ones can be far off, and in four salts with nearly degenerate d orbitals Fe's Mössbauer splittings were mostly 1.6 to 3 times too large."}, "notes": ["The gradients are for atoms at rest. Vzz is the tensor's principal value of largest size. A coupling is the size of eQVzz/h, for the isotope's tabulated quadrupole moment Q (Stone, IAEA, INDC(NDS)-0833, 2021). A site's number counts its element's sites in the structure's order.", "Spin–orbit coupling is left out, which can move the gradients at and beside Pb and Pa. In our tests it moved some heavy elements' by next to nothing, and Bi's in Bi₂Se₃ by over half.", "We haven't compared a gradient at Pb with measurement, so the known error doesn't cover it.", "The gradients are those of the magnetic state, whose order, uneven filling of the orbitals or slight distortion can give a site a gradient or an asymmetry that the structure's symmetry forbids. Where it makes a site's atoms differ, the largest is given. An NQR line leaves out the hyperfine field of that order, which would split it.", "The remaining notes are on the crystal's structure and ground state.", "Few compounds of Pa have been made, so a missing competing phase is likelier than usual.", "A partly filled 5f shell has several states in r²SCAN, and a calculation can end in one that is up to 0.1 eV per atom above the lowest, with another gap and another ranking of the magnetic orders.", "r²SCAN puts the filled 5f levels of protactinium too high and the empty ones too low, so the real gap may be much wider than r²SCAN's, as it was by 1.5 to 2 eV in our tests of three dioxides.", "With spin–orbit coupling a gap in r²SCAN+rVV10 is usually too narrow, so it needn't be nearer the real one than the gap without.", "r²SCAN+rVV10 can choose the wrong magnetic order, or give one to a crystal that really has none."], "caution": "Some of these results are doubtful; see the notes after them.", "structure": {"cell": {"a": 6.79, "b": 6.917, "c": 8.763, "alpha": 71.98, "beta": 89.99, "gamma": 78.55}, "sites": [["Li", "2i", 0.4607, 0.3515, 0.1748], ["Pb", "1a", 0, 0, 0], ["Pa", "1b", 0, 0, 0.5], ["Br", "2i", 0.1236, 0.2375, 0.6741], ["Br", "2i", 0.0976, 0.2683, 0.2013], ["Br", "2i", 0.3823, 0.7514, 0.5428], ["Br", "2i", 0.4137, 0.738, 0.0666]], "relaxed_in": "r²SCAN+rVV10", "starting_structure": "a calculated one from the Alexandria database"}, "values": {"sites": {"Li": {"Vzz_1e21_V_per_m2": 0.081, "asymmetry": 0.57, "isotope": "7Li", "quadrupole_coupling_size_MHz": 0.079, "highest_NQR_line_MHz": 0.041}, "Pb": {"Vzz_1e21_V_per_m2": -17.9, "asymmetry": 0.81}, "Pa": {"Vzz_1e21_V_per_m2": null}, "Br1": {"Vzz_1e21_V_per_m2": -12.3, "asymmetry": 0.65, "Vzz_axis": "at 87° to its shortest bond (to Pa)", "isotope": "79Br", "quadrupole_coupling_size_MHz": 91.5, "highest_NQR_line_MHz": 48.9}, "Br2": {"Vzz_1e21_V_per_m2": -10.6, "asymmetry": 0.15, "Vzz_axis": "at 54° to its shortest bond (to Li)", "isotope": "79Br", "quadrupole_coupling_size_MHz": 79.1, "highest_NQR_line_MHz": 39.7}, "Br3": {"Vzz_1e21_V_per_m2": 7.55, "asymmetry": 0.94, "Vzz_axis": "at 45° to its shortest bond (to Li)", "isotope": "79Br", "quadrupole_coupling_size_MHz": 56.4, "highest_NQR_line_MHz": 32.0}, "Br4": {"Vzz_1e21_V_per_m2": 11.3, "asymmetry": 0.23, "Vzz_axis": "at 61° to its shortest bond (to Li)", "isotope": "79Br", "quadrupole_coupling_size_MHz": 84.5, "highest_NQR_line_MHz": 42.6}}}, "ground_state": {"method": "r²SCAN+rVV10", "program": "dft", "energy_above_hull_meV_per_atom": 44, "magnetic_order": "ferromagnetic", "kind_of_order_is_decided_in_this_method": false}, "notes_on_the_results": {"notes": ["In 10²¹ V/m², Vzz comes out as +18.1 (asymmetry 0.53) at Pa. That isn't given as a value, since the f shell may be partly filled, and this calculation can't be relied on for which of its orbitals are filled.", "By Löwdin's projections, Br1's p orbital along the axis of Vzz holds 1.84 electrons, and the two across it 1.71 each on average; Br2's p orbital along the axis of Vzz holds 1.87 electrons, and the two across it 1.75 each on average; Br4's p orbital along the axis of Vzz holds 1.78 electrons, and the two across it 1.92 each on average. These counts move charge from anions to cations, so they compare only between sites with like neighbours, and to about 0.03 electron. In our tests an imbalance of under 0.2 electron followed the gradient poorly.", "Where the asymmetry is near 1, Vzz's sign and axis say little.", "The remaining notes are on the crystal's structure and ground state.", "The ground state's moments on protactinium are the spins alone, without the orbital moments that spin–orbit coupling brings. The real moments on protactinium, and their order, may be quite different, or they may vanish.", "The magnetic order is undecided, since the lowest states are too close to rank with confidence."]}, "run_times": {"this_property": ["r²SCAN+rVV10 single point with electric field gradients (12 atoms, 120 k-points, spin-polarised): 80 s on 16 vCPUs (Intel Xeon).", "r²SCAN+rVV10 single point (12 atoms, 120 k-points, spin-polarised): 68 s on 16 vCPUs (Intel Xeon).", "Together these used 39 vCPU-minutes."]}}